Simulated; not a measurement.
{"formula": "KCrS2", "space_group": "R-3m", "property": "infrared spectrum", "method": {"name": "r²SCAN, from the harmonic vibrations at Γ and the Born charges, with those charges from Berry phases, and with the electronic permittivity in HSE06", "program": "dft", "known_error": "In our tests of r²SCAN on 200 measured infrared and Raman lines of 41 crystals, half of the frequencies were within 1.6% and nine in ten within 7%, soft ones worst, but no intensity was compared with a measurement; none of those tests was on a magnet."}, "notes": ["By symmetry, the optical modes are A1g + Eg, seen in Raman spectra alone; and 2A2u + 2Eu, seen in infrared spectra alone.", "Only a few kinds of bond are examined in naming a mode's motion, so it may also stretch others.", "The lines are at their harmonic, transverse frequencies. Stability away from Γ wasn't calculated. Intensities are areas, averaged over directions and for a mole of the formula as it's written. A relative one has the largest as 100, and is null where symmetry forbids the line. Brackets give the direction of the field that is absorbed. Only the main shares of the kinetic energy are given.", "The remaining notes are on the crystal's structure and ground state.", "r²SCAN can choose the wrong magnetic order, or give one to a crystal that really has none."], "caution": "Some of these results are doubtful; see the notes after them.", "structure": {"cell": {"a": 3.649, "c": 21.251}, "sites": [["K", "3a", 0, 0, 0], ["Cr", "3b", 0, 0, 0.5], ["S", "6c", 0, 0, 0.2261]], "relaxed_in": "r²SCAN", "starting_structure": "a measured one from the Crystallography Open Database"}, "values": {"infrared_active_lines": 4, "strongest_line_cm-1": 290, "its_intensity_km_per_mol": 914, "total_intensity_km_per_mol": 1130, "highest_polar_longitudinal_frequency_cm-1": 356, "lines": [{"frequency_cm-1": 119, "symmetry": "Eu (⊥ c)", "relative_intensity": 2, "raman_active": false, "kinetic_energy": "K 74%, Cr 18%"}, {"frequency_cm-1": 182, "symmetry": "A2u (∥ c)", "relative_intensity": 12, "raman_active": false, "kinetic_energy": "K 75%"}, {"frequency_cm-1": 249, "symmetry": "Eg", "relative_intensity": null, "raman_active": true, "kinetic_energy": "S 100%"}, {"frequency_cm-1": 290, "symmetry": "Eu (⊥ c)", "relative_intensity": 100, "raman_active": false, "kinetic_energy": "S 50%, Cr 49%", "motion": "stretches Cr–S"}, {"frequency_cm-1": 312, "symmetry": "A1g", "relative_intensity": null, "raman_active": true, "kinetic_energy": "S 100%"}, {"frequency_cm-1": 335, "symmetry": "A2u (∥ c)", "relative_intensity": 9, "raman_active": false, "kinetic_energy": "Cr 54%, S 46%", "motion": "stretches Cr–S"}]}, "ground_state": {"method": "r²SCAN", "program": "dft", "energy_above_hull_meV_per_atom": 0, "magnetic_order": "ferromagnetic", "kind_of_order_is_decided_in_this_method": false}, "notes_on_the_results": {"notes": ["Those differ slightly, which adds to the error of any difference between the runs, and can by itself fail a check.", "The field's first k-mesh was too coarse, so HSE06's response is from a finer one. In our tests HSE06's electronic permittivity was 5% below the measured one in MnO, and 7 to 25% below PBEsol+U's in four oxides.", "The Born charges, as means over directions and each element's atoms, are 1.26 for K, 2.33 for Cr and −1.80 for S. A line's dipole needn't follow from the mean Born charges, since their principal values run from 0.95 to 1.90 for K, from 0.67 to 3.16 for Cr and from −2.05 to −1.28 for S.", "The remaining notes are on the crystal's structure and ground state.", "The magnetic order is undecided, since the lowest states are too close to rank with confidence.", "The gap depends on the order: in r²SCAN and on the same k-points, another state, with opposed spins and no net moment, has a gap that is 0.19 eV wider.", "Without a U, the gap in r²SCAN of a compound with moments on an open d shell can be several times too narrow."]}, "run_times": {"this_property": ["r²SCAN finite-difference Γ-point phonons with their ground state (4 atoms, 242 k-points, spin-polarised): 24 s on 16 vCPUs (Intel Xeon).", "r²SCAN single point with Berry-phase polarisation, 5 runs (4 atoms, 8×8×8 k-mesh, spin-polarised): 9 to 23 s each on 4 vCPUs (Intel Xeon), summing to 1.7 min.", "HSE06 single point (4 atoms, 64 k-points, spin-polarised): 14 s on 16 vCPUs (Intel Xeon).", "HSE06 DFPT permittivity and Born charges with their ground state (4 atoms, 64 k-points, spin-polarised): 3.7 min on 16 vCPUs (AMD EPYC).", "PBEsol+U single point, 2 runs (4 atoms, spin-polarised): 5 s (128 k-points) and 7 s (500 k-points) on 4 vCPUs (Intel Xeon).", "PBEsol+U single point with band energies, 4 runs (4 atoms, 500 k-points, spin-polarised): from 6 s (bands at 12 k-points) to 10 s (bands at 95 k-points) on 4 vCPUs (Intel Xeon), summing to 31 s.", "PBEsol+U DFPT permittivity and Born charges with their ground state (4 atoms, 64 k-points, spin-polarised): 30 s on 4 vCPUs (Intel Xeon).", "PBEsol+U DFPT permittivity and Born charges with their ground state (4 atoms, 242 k-points, further k-points of its own for the field's response, spin-polarised): 30 s on 4 vCPUs (Intel Xeon).", "HSE06 DFPT permittivity and Born charges with their ground state (4 atoms, 256 k-points, further k-points of its own for the field's response, spin-polarised): 2.1 min on 32 vCPUs (Intel Xeon).", "Together these used 2.5 vCPU-hours."]}}